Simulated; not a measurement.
{"formula": "Cs", "space_group": "Fm-3m", "property": "formation and cohesive energy", "units": {"cohesive energy": "eV per atom"}, "notes": ["These energies are for 0 K, without zero-point motion, and without spin–orbit coupling unless their method names it.", "A method without structure_from relaxed the crystal itself. Its time sums all of its runs on this crystal, with any search of magnetic orders. A method with structure_from starts from that ground state, whose runs its time leaves out, and so does one with relaxed_again_from, which then relaxes the crystal by its own method. Runs on elements and free atoms, which many crystals share, are mostly left out too. Machines differ, so like runs' times can differ severalfold. K-points are counted before symmetry."], "calculated": {"meta-GGAs": [{"method": "r²SCAN", "program": "our DFT code", "values": {"cohesive energy": 0.68}, "vCPU_hours": 0.024, "longest_run": "Our DFT code, r²SCAN relaxation (1 atom, 9×9×9 k-mesh, 5 steps): 9 s on 4 vCPUs (AMD EPYC)"}, {"method": "r²SCAN", "program": "VASP 6.6.1", "values": {"cohesive energy": 0.68}}, {"method": "r²SCAN+rVV10", "program": "our DFT code", "values": {"cohesive energy": 0.78}, "vCPU_hours": 0.044, "longest_run": "Our DFT code, r²SCAN+rVV10 relaxation (1 atom, 9×9×9 k-mesh, 5 steps): 16 s on 4 vCPUs (AMD EPYC)"}]}, "without_a_value": [{"methods": ["SCAN in VASP"], "why": "It gave no result. The electrons did not reach self-consistency."}, {"methods": ["OFR2 in VASP"], "why": "Our set-up doesn't run it."}], "notes_on_the_results": {"notes": ["The starting structure is a calculated one from the Materials Project, with 1 atom in the primitive cell."]}}